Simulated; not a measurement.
{"formula": "Cs2Ag2PbF6", "space_group": "C2/m", "property": "band gap", "method": {"name": "HSE06, without phonons or spin–orbit coupling, but for the values that name the coupling", "program": "dft"}, "notes": ["HSE06's band edges were sought on its k-mesh, at points where the ground state's bands lie at or near their edges, and where its own levels pointed to a narrower gap. So a place that symmetry doesn't fix is usually taken from those bands, and is only rough.", "The change that spin–orbit coupling makes to the gap is from HSE06 made self-consistent with it.", "In our tests on five halides of Tl or Pb, HSE06's gap with the coupling was 0.4 to 1.0 eV narrower than the measured one.", "Coordinates of k are in the reciprocal axes of the conventional cell."], "values": {"band_gap_eV": 4.28, "gap_type": "indirect", "valence_top_at": "near k = (0.11, 0.38, −0.52)", "conduction_bottom_at": "zone-boundary point k = (0.5, 0.5, 0)", "least_direct_gap_eV": 4.42, "least_direct_gap_at": "zone-boundary point k = (0, 0, 0.5)", "band_gap_with_spin_orbit_eV": 4.16, "least_direct_gap_with_spin_orbit_eV": 4.3}, "structure": {"cell": {"a": 12.384, "b": 6.399, "c": 6.635, "beta": 117.23}, "sites": [["Cs", "4i", 0.2317, 0, 0.6801], ["Ag", "4i", 0.4162, 0, 0.2736], ["Pb", "2a", 0, 0, 0], ["F", "4i", 0.2195, 0, 0.1306], ["F", "8j", 0.0544, 0.2559, 0.3033]], "relaxed_in": "r²SCAN", "starting_structure": "a calculated one from the Alexandria database"}, "ground_state": {"method": "r²SCAN", "program": "dft", "energy_above_hull_meV_per_atom": 69, "band_gap_eV": 3.19, "band_gap_with_spin_orbit_eV": 3.08, "magnetic_order": "none"}, "notes_on_the_results": {"on_the_method": {"known_error": "In our tests on ten ionic halides to which it gave 4 to 6 eV, HSE06 was 1.1 to 2.6 eV narrower than the measured band gap."}}, "run_times": {"this_property": ["HSE06 single point with band energies, 2 runs (11 atoms): 13 s (16 k-points, bands at 4 k-points) and 19 s (3×3×3 k-mesh, bands at 7 k-points) on 16 vCPUs (Intel Xeon).", "HSE06+SOC single point with band energies (11 atoms, 16 k-points, bands at 4 k-points): 90 s on 16 vCPUs (Intel Xeon).", "Together these used 33 vCPU-minutes."]}}